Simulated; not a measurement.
{"formula": "K6U5V2O23", "space_group": "P2_1/c", "property": "orbital make-up of the electronic states", "method": {"name": "r²SCAN, with Löwdin's projections of the states", "program": "our DFT code", "known_error": "In our tests on 61 crystals, our DFT code and VASP agreed within 0.05 eV on a centre and 1 point on a share nine times in ten, but another choice of orbitals often changes a share by 10 to 60% of itself, and typically moves a centre by 0.1 eV, or by 0.3 for an early metal's d and 0.7 for a metal's p."}, "notes": ["Our DFT code projects the states on free atoms' orbitals, made orthogonal by Löwdin's method, and our own script averages over energy, so counts and shares are approximate.", "A shell's centre is the mean energy of the middle 80% of its filled states, over all its element's atoms, and its marks are the means around their 10% and 90% points. Its count includes its share of the bonds, so a formally empty shell has one too.", "What a shell has below the lowest energy that is counted, as in the 2s bands of N, O and F, is left out, so its count can be short.", "Energies are from the valence-band top, and states are counted down to −12 eV, or −17 for K 3p. A shell may have gaps between its marks, so its centre is a mean and needn't be a level. Weight in a distant band can pull a mark far out, and the centre too.", "In reality the 5f states of U are much changed by spin–orbit coupling and by correlation, which are left out, so their figures are only a rough guide.", "The shares of the highest filled and the lowest empty state are means over any states that are degenerate with them. Those within 0.3 eV can differ, since a flatter band nearby can outweigh that state.", "The rest of the states lies in shells that aren't named, such as most elements' outer s, or in no orbital, as between the atoms. Most metals' empty p shells aren't projected on, so their neighbours' counts and shares take in part of that weight.", "The d shell of U is wide enough to take in part of the neighbours' states, so its weight in the filled states can be too high.", "The remaining notes are on the crystal's structure and ground state.", "Where empty 5f levels set the gap, that in r²SCAN can be far narrower than a hybrid functional's, and we haven't tested it against measurement.", "With spin–orbit coupling a gap in r²SCAN is usually too narrow, so it needn't be nearer the real one than the gap without."], "caution": "The crystal's structure or ground state is in some doubt; see the notes after the results.", "values": {"filled_shells": {"K 3p": {"electrons_per_atom": 6.0, "centre_eV": -11.65, "lower_mark_eV": -12.1, "upper_mark_eV": -11.3}, "U 6d": {"electrons_per_atom": 1.7, "centre_eV": -3.45, "lower_mark_eV": -4.3, "upper_mark_eV": -2.4}, "U 5f": {"electrons_per_atom": 2.5, "centre_eV": -2.01, "lower_mark_eV": -3.2, "upper_mark_eV": -0.7}, "V 3d": {"electrons_per_atom": 2.9, "centre_eV": -3.52, "lower_mark_eV": -4.5, "upper_mark_eV": -2.3}, "O 2p": {"electrons_per_atom": 4.6, "centre_eV": -2.43, "lower_mark_eV": -4.0, "upper_mark_eV": -0.9}}, "shares_within_0.3_eV_of_the_valence_band_top_percent": {"O 2p": 74, "U 5f": 17, "the rest": 9}, "shares_within_0.3_eV_of_the_conduction_band_bottom_percent": {"U 5f": 94, "O 2p": 3, "V 3d": 2, "the rest": 1}, "shares_of_the_highest_filled_state_percent": {"O 2p": 72, "U 5f": 19, "the rest": 9}, "shares_of_the_lowest_empty_state_percent": {"U 5f": 96, "V 3d": 2, "O 2p": 1, "the rest": 1}}, "structure": {"cell": {"a": 6.925, "b": 24.892, "c": 7.17, "beta": 99.08}, "sites": [["K", "4e", 0.2844, 0.2035, 0.7264], ["K", "4e", 0.3678, 0.1134, 0.2304], ["K", "4e", 0.454, 0.0386, 0.7342], ["U", "2a", 0, 0, 0], ["U", "4e", 0.0923, 0.5816, 0.0147], ["U", "4e", 0.1555, 0.6425, 0.5293], ["V", "4e", 0.2865, 0.7032, 0.0468], ["O", "2c", 0, 0, 0.5], ["O", "4e", 0.0618, 0.5712, 0.3266], ["O", "4e", 0.0978, 0.5679, 0.7], ["O", "4e", 0.103, 0.1608, 0.9982], ["O", "4e", 0.1617, 0.1071, 0.5348], ["O", "4e", 0.191, 0.7342, 0.5386], ["O", "4e", 0.1898, 0.664, 0.8522], ["O", "4e", 0.21, 0.6623, 0.218], ["O", "4e", 0.2595, 0.0215, 0.0258], ["O", "4e", 0.351, 0.5592, 0.0611], ["O", "4e", 0.4196, 0.6285, 0.5698], ["O", "4e", 0.4712, 0.2069, 0.4245]], "relaxed_in": "r²SCAN", "starting_structure": "a measured one from the Crystallography Open Database"}, "ground_state": {"method": "r²SCAN", "program": "our DFT code", "energy_above_hull_meV_per_atom": 0, "magnetic_order": "none"}, "notes_on_the_results": {"notes": ["The highest energy at which K 3p holds most of the states is −11.11 eV, and the next band begins 6.40 eV above that.", "The remaining notes are on the crystal's structure and ground state.", "The ground state's band edges weren't searched for again with spin–orbit coupling, so its gap with that may be too wide."]}, "run_times": {"this_property": ["Our DFT code, r²SCAN single point with density of states (72 atoms, 48 k-points, 192-point k-mesh for the density of states): 15 min on 16 vCPUs (AMD EPYC)."]}}